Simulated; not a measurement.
{"formula": "Ba2ZnSb2", "space_group": "Ibam", "property": "barrier to an ion's migration", "of": {"ion": "Zn", "charge": 2, "mechanism": "vacancy", "path": "the easiest"}, "method": {"name": "r²SCAN+rVV10 in a supercell, on paths from nudged elastic bands in the learned potential PET-MAD", "program": "The DFT code, with UPET 0.3.1 and ASE 3.30 for the paths", "known_error": "For doubly charged ions in crystals without moments we have compared only four barriers with measurements, which plain r²SCAN missed by 0.1 to 0.3 eV, three of them too low."}, "notes": ["The barrier is the least energy, above the lowest form of one isolated vacancy, at which the hops that were found join into an endless path. The energy to make the vacancy, its binding to other defects, and zero-point motion are left out.", "The supercell has 80 atoms and repeats every 14.4 Å, with the crystal's lattice held. The vacancy is made by removing Zn²⁺, against a uniform background charge, so no polaron goes with it.", "The potential's own figures, the neighbours at the saddle and the size corrections come from structures that the learned potential PET-MAD relaxed and DFT didn't. The potential was trained on r²SCAN, and has no notion of charge.", "Each energy has its own size correction, for the strain between the defect and its periodic copies, which the potential finds in a cell of 320 atoms.", "The search follows a limited number of forms and hops, and can miss a lower path.", "Fixed settings of the search for hops, unless a run says otherwise: BFGS relaxes the defect's forms to 0.015 eV/Å or for 150 steps, whichever comes first. Each hop is first relaxed halfway along, in up to 5 of the roomiest ways past the atoms in between. Only hops that may bear on a barrier, and a few more, get a band, by one of those ways. Another way gets one only if its middle lies below that band's top, so a lower way can be missed. A band starts with 5 to 9 images between its ends, and has springs of 1 eV/Å² and the improved tangent. FIRE moves it to 0.3 eV/Å or for 25 steps, and then, with its top image climbing and looser limits for the others, to 0.04 eV/Å or for 80 steps. A band that passes a resting place is split there. A top image that hasn't settled is then moved on its own, by BFGS. A hop is given up if its ends relax to other places, if over 0.12 eV/Å is left on its top image, or if an atom jumps over 2.2 Å between images. In a larger cell BFGS relaxes each form and saddle to 0.01 eV/Å or for 110 steps, with a saddle kept from moving along its unstable mode, or along its band if none is found. It counts as lost there if its fastest atom's distance to one of its 4 nearest neighbours changes by over 0.3 Å. Any band still running 120 minutes into the search is stopped, and so is any relaxation at 180 minutes.", "Fixed settings of the denser bands in PET-MAD: up to 12 hops that still have no saddle, and may decide the easiest path or the barrier that was asked for, get such bands from two starts, and keep the lower. Those have 7 to 35 images between their ends, whatever number the run has set, and springs of 5 eV/Å². FIRE moves them whole for up to 250 steps, and only then do their top images climb, by BFGS. They are given up 220 minutes into the search, and in this potential the search's other two limits on time are 180 minutes longer than usual.", "Fixed settings of DFT's correction of a hop: it takes up to 10 quasi-Newton steps, which start from the potential's force constants and move no atom over 0.2 Å. They end once the next is predicted to change the energy by under 0.02 eV, or 0.06 after the last that is allowed, and that change is added. A saddle whose first forces reach 0.15 eV/Å (rms) is also tested by a step off it, if any step is left.", "The values leave out spin–orbit coupling.", "The remaining notes are on the crystal's structure and ground state.", "Without spin–orbit coupling, a narrow gap in r²SCAN+rVV10 of a compound of Sb, Te, Hg or Tl can be too wide as well as too narrow.", "With spin–orbit coupling a gap in r²SCAN+rVV10 is usually too narrow, so it needn't be nearer the real one than the gap without."], "caution": "Some of these results are doubtful; see the notes after them.", "values": {"barrier_eV": 1.31, "path_crosses_the_crystal": "along c", "hops_calculated_in_DFT": [{"between": "two Zn sites", "length_Å": 3.48, "direction": "along c", "saddle_above_the_lowest_form_eV": 1.31}], "neighbours_of_the_moving_ion": {"at_the_limiting_saddle": "2 Sb at 2.48 Å and 2 Ba at 3.05 Å", "nearest_other_atom_there": "Sb at 4.19 Å", "nearest_Sb_there_had_they_not_moved": "2.15 Å", "nearest_Sb_when_it_is_on_its_lattice_site": "4 at 2.77 Å"}, "size_correction_in_the_barrier_eV": -0.01, "by_the_learned_potential_alone": {"barrier_eV": 1.34, "energies_along_the_limiting_hop_without_size_correction_eV": [0.0, 0.21, 0.73, 1.19, 1.36, 1.22, 0.75, 0.22, 0.0], "limiting_hop_bows_by_Å": 0.0}}, "structure": {"cell": {"a": 7.197, "b": 14.161, "c": 6.966}, "sites": [["Ba", "8j", 0.2038, 0.3632, 0], ["Zn", "4a", 0, 0, 0.25], ["Sb", "8j", 0.2054, 0.1104, 0]], "relaxed_in": "r²SCAN+rVV10", "starting_structure": "a measured one from the Crystallography Open Database"}, "ground_state": {"method": "r²SCAN+rVV10", "program": "dft", "energy_above_hull_meV_per_atom": 0, "magnetic_order": "none"}, "notes_on_the_results": {"notes": ["For the vacancy and the saddle, DFT's energy is that of a structure which the potential relaxed and DFT didn't, since DFT's forces on it were already small.", "On the potential's vacancy and saddle, r²SCAN+rVV10 found forces of 0.04 eV/Å (rms), for which the change from relaxing, under 0.02 eV, was only estimated.", "No barrier is given for all three directions, since Zn's sites don't join up in all three directions by hops of up to 6.3 Å, the longest that the search follows.", "In the supercell the potential has 1.36 eV for the saddle that limits its own easiest path, and on the same structures, with no atom moved, a second potential, PET-OMat, has 1.27 eV."]}, "run_times": {"this_property": ["The learned potential PET-MAD, relaxations and nudged elastic bands for a vacancy's hops, then single points of the smaller cell in PET-OMat (79 atoms, at least 1 path, minima and saddles relaxed again with 319 atoms): 60 s on 16 vCPUs (Intel Xeon).", "The learned potential PET-MAD, finite-difference Hessian to precondition DFT's steps, 2 runs (79 atoms): 96 to 97 s each on 4 vCPUs (AMD EPYC).", "r²SCAN+rVV10 single point, 2 runs (79 atoms, 3 k-points, charged cell): 21 to 25 s each on 16 vCPUs (AMD EPYC).", "Together these used 41 vCPU-minutes."]}}